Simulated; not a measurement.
{"formula": "La2Pt8B", "space_group": "Amm2", "property": "Bader charges", "method": {"name": "r²SCAN, with Bader's analysis of the density", "program": "our DFT code", "known_error": "In our tests on over 100 crystals, our DFT code's and VASP's mean charges of an element differed by 0.01 e in the median, and by about 0.3 e at most, in perchlorates, where our DFT code's match a calculation with all the electrons."}, "notes": ["Sites are numbered by element in the order of the structure's list, and are given only where an element's atoms differ by 0.05 e or more.", "A Bader charge is not an oxidation state: in a salt it's usually smaller, and in an alloy it also counts how the atoms share the space.", "Our own script averages the atoms' charges, and gives any maximum of the density on a bond between two like atoms of a non-metal or metalloid to those atoms.", "Electrons between the atoms, as in an electride, count as an atom's unless the density has a maximum there.", "The values leave out spin–orbit coupling."], "values": {"mean_charges_e": {"La": 1.76, "Pt": -0.49, "B": 0.43}, "charges_of_unlike_sites_e": {"Pt1": -0.41, "Pt2": -0.9, "Pt3": -0.45, "Pt4": -0.48, "Pt5": -0.39}, "mean_basin_volumes_Å3": {"La": 19.2, "Pt": 19.0, "B": 7.0}}, "structure": {"cell": {"a": 4.257, "b": 17.209, "c": 5.391}, "sites": [["La", "4d", 0, 0.1199, 0], ["Pt", "2a", 0, 0, 0.4625], ["Pt", "2b", 0.5, 0, 0.8762], ["Pt", "4d", 0, 0.1975, 0.4994], ["Pt", "4e", 0.5, 0.1034, 0.4751], ["Pt", "4e", 0.5, 0.2506, 0.2485], ["B", "2b", 0.5, 0, 0.2659]], "relaxed_in": "r²SCAN", "starting_structure": "a calculated one, made by putting other elements into a structure from the Materials Project or the Crystallography Open Database and relaxing it with the learned potential PET-OMat"}, "ground_state": {"method": "r²SCAN", "program": "our DFT code", "energy_above_hull_meV_per_atom": 0, "magnetic_order": "none"}, "run_times": {"this_property": ["Our DFT code, r²SCAN single point with Bader charges (11 atoms, 432 k-points): 76 s on 4 vCPUs (AMD EPYC)."]}}